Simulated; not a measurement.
{"formula": "V8Ga2P", "space_group": "C2/m", "property": "relaxed structure and formation energy", "method": {"name": "r²SCAN", "program": "dft", "known_error": "On magnetic metals in our tests, it missed measured formation enthalpies by 0.08 eV per atom and volumes by 2% on average. Its competing phases and elements may have used any of our builds. Put on one zero, their energies agreed within 0.13 meV per atom in nine of ten, but about one magnetic run in fifty ended in another state."}, "notes": ["A learned potential took the relaxation's first steps, and DFT finished it. No distortion of lower symmetry was looked for, except any that an order of spins or orbitals brings, so the crystal may be unstable against one.", "The hull is built from a list of measured and predicted phases of these elements, in the same method. Most of those were relaxed by a learned potential and then loosely by DFT, which in a few left the potential's cell as it was.", "In our tests the cohesive energies of 22 transition metals missed by 0.4 eV per atom on average, and a compound carries its elements' errors in proportion.", "The states at the Fermi level are averaged over about 0.1 eV.", "A label such as V1 counts that element's sites, in the structure's order.", "Our list of phases has no other structure of this formula, so none was compared.", "r²SCAN can give a metal moments that are too large, or that the real one lacks, and can choose the wrong order."], "structure": {"cell": {"a": 14.315, "b": 4.328, "c": 4.717, "beta": 95.2}, "sites": [["V", "4i", 0.0853, 0, 0.5213], ["V", "4i", 0.1715, 0, 0.0925], ["V", "4i", 0.2674, 0, 0.6645], ["V", "4i", 0.4563, 0, 0.7489], ["Ga", "4i", 0.3514, 0, 0.2143], ["P", "2a", 0, 0, 0]], "relaxed_in": "r²SCAN", "before_relaxation": {"source": "a calculated one from the Alexandria database", "space_group": "C2/m", "cell": {"a": 14.346, "b": 4.353, "c": 4.745, "beta": 95.27}, "sites": [["V", "4i", 0.0858, 0, 0.5209], ["V", "4i", 0.1709, 0, 0.0939], ["V", "4i", 0.2669, 0, 0.6644], ["V", "4i", 0.4565, 0, 0.749], ["Ga", "4i", 0.3511, 0, 0.2127], ["P", "2a", 0, 0, 0]]}}, "values": {"formation_energy_eV_per_atom": -0.341, "energy_above_hull_meV_per_atom": 105, "cohesive_energy_eV_per_atom": 4.56, "band_gap_eV": 0.0, "states_at_fermi_level_per_eV_per_atom": 0.72, "unenhanced_sommerfeld_coefficient_mJ_per_K2_per_mol_of_atoms": 1.69, "density_g_per_cm3": 6.59, "volume_Å3_per_atom": 13.23, "magnetic_order": "antiferromagnetic", "kind_of_order_is_decided_in_this_method": true, "net_moment_μB_per_formula_unit": 0.0, "dimensions_of_bonding": 3, "is_polar": false, "nearest_neighbours_Å": {"V–V": 2.43, "V–P": 2.45, "V–Ga": 2.53}, "neighbours": {"V1": "10 V at 2.43 to 3.20 Å, 2 Ga at 2.62 Å and 2 P at 2.64 and 2.66 Å", "V2": "1 P at 2.45 Å, 8 V at 2.46 to 2.97 Å and 3 Ga (1 at 2.59 and 2 at 2.61 Å)", "V3": "4 Ga (1 at 2.53, 1 at 2.76 and 2 at 2.84 Å) and 10 V at 2.54 to 3.20 Å", "V4": "2 P at 2.52 Å, 9 V at 2.55 to 3.10 Å and 3 Ga (1 at 2.74, 1 at 2.77 and 1 at 2.82 Å)", "Ga": "12 V at 2.53 to 2.84 Å", "P": "10 V at 2.45 to 2.66 Å"}, "lowest_mixture_of_other_formulas": [{"formula": "V3Ga", "space_group": "Fm-3m", "share_of_atoms": 0.545, "formation_energy_eV_per_atom": -0.278, "structure_is_from": "our own calculations"}, {"formula": "V3P", "space_group": "P4_2/n", "share_of_atoms": 0.364, "formation_energy_eV_per_atom": -0.735, "structure_is_from": "the Materials Project"}, {"formula": "VGa", "space_group": "P4/mmm", "share_of_atoms": 0.091, "formation_energy_eV_per_atom": -0.301, "structure_is_by_analogy": true}], "energy_above_that_mixture_meV_per_atom": 105}, "notes_on_the_results": {"notes": ["The formation energy is relative to bcc V, α-Ga and black P (measured enthalpies usually start from red P or else from white P, which lies higher)."]}, "run_times": {"relaxation_and_ground_state": ["The learned potential PET-OMat, first guess at the structure, which DFT may not use (11 atoms): 8 s on 4 vCPUs (Intel Xeon).", "r²SCAN single point, 2 runs (11 atoms): 10 s (240 k-points, light settings) and 15 s (72 k-points, spin-polarised) on 4 vCPUs (AMD EPYC).", "r²SCAN single point, 50 runs: from 9 s (11 atoms, 256 k-points, spin-polarised, light settings) to 2.5 min (22 atoms, 324 k-points, spin-polarised) on 16 vCPUs, summing to 20 min.", "r²SCAN relaxation, 3 runs: from 20 s (11 atoms, 648 k-points, 5 steps) to 90 s (22 atoms, 324 k-points, spin-polarised, 6 steps) on 16 vCPUs (AMD EPYC), summing to 2.3 min.", "r²SCAN single point with band energies (22 atoms, 324 k-points, bands at 225 k-points, spin-polarised): 71 s on 16 vCPUs (AMD EPYC).", "Together these used 6.4 vCPU-hours."]}}